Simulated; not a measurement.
{"series": "Ions by the loss of H from SiHMeₙ, in the gas", "what_changes": "the number of Me ligands, n", "about": "These values are gathered from the members' own records, and the series may have further members that aren't given here. A pair of members is compared in the methods that have both. The methods disagree on it if two put it in opposite orders, each by more than any stated margin, and it's otherwise too close to tell if one is within that margin. Signs are counted likewise. A percentage is null where the mean size is within the margin. Agreement between methods doesn't show that they're right.", "quantities": [{"quantity": "the threshold at 0 K of dissociative attachment, with the electron on what is lost, in eV", "methods_and_checks": ["A threshold is the least energy that an electron has to bring for the parts at rest, with no barrier or resonance calculated, and a negative one means that the step gives out energy. Single points in PySCF, in a triple-zeta basis with diffuse functions (quadruple zeta for CCSD(T)), on ωB97X-D3(BJ) structures, with a shared spin–orbit shift and, unless the value is vertical, zero-point energy. A member may never have been made. Each ion has the lowest form that any start reached. Other isomers weren't searched for, and may lie lower. Thresholds of attachment aren't checked against measurements."], "members": [{"member": "e⁻ + SiH → Si + H⁻", "ωB97M-V": 2.33, "PBE0-D3(BJ)": 2.39, "r²SCAN-D4": 2.32, "B2GP-PLYP-D3(BJ)": 2.48, "CCSD(T)": 2.33}, {"member": "e⁻ + SiHMe → SiMe + H⁻", "ωB97M-V": 2.5, "PBE0-D3(BJ)": 2.47, "r²SCAN-D4": 2.4, "B2GP-PLYP-D3(BJ)": 2.62, "CCSD(T)": 2.5}, {"member": "e⁻ + SiHMe2 → SiMe2 + H⁻", "ωB97M-V": 1.91, "PBE0-D3(BJ)": 2.31, "r²SCAN-D4": 2.37, "B2GP-PLYP-D3(BJ)": 2.3, "CCSD(T)": 2.06}, {"member": "e⁻ + SiHMe3 → SiMe3 + H⁻", "ωB97M-V": 3.29, "PBE0-D3(BJ)": 3.21, "r²SCAN-D4": 3.13, "B2GP-PLYP-D3(BJ)": 3.41, "CCSD(T)": 3.29}], "agreement": {"margin": 0.05, "all methods": {"on_each_member's_sign": {"agree": 4, "disagree": 0}, "on_each_pair's_order": {"agree": 4, "disagree": 0, "too_close_to_tell": 2}}, "PBE0-D3(BJ) against ωB97M-V": {"on_each_member's_sign": {"agree": 4, "disagree": 0}, "on_each_pair's_order": {"agree": 6, "disagree": 0}, "mean_difference": 0.0875, "mean_absolute_difference_as_percent_of_the_mean_size": 5.7, "mean_absolute_difference_in_changes_between_members_as_percent_of_their_mean_size": 35.5}, "r²SCAN-D4 against ωB97M-V": {"on_each_member's_sign": {"agree": 4, "disagree": 0}, "on_each_pair's_order": {"agree": 4, "disagree": 0, "too_close_to_tell": 2}, "mean_difference": 0.0475, "mean_absolute_difference_as_percent_of_the_mean_size": 7.3, "mean_absolute_difference_in_changes_between_members_as_percent_of_their_mean_size": 45.2}, "B2GP-PLYP-D3(BJ) against ωB97M-V": {"on_each_member's_sign": {"agree": 4, "disagree": 0}, "on_each_pair's_order": {"agree": 6, "disagree": 0}, "mean_difference": 0.195, "mean_absolute_difference_as_percent_of_the_mean_size": 7.8, "mean_absolute_difference_in_changes_between_members_as_percent_of_their_mean_size": 19.5}, "CCSD(T) against ωB97M-V": {"on_each_member's_sign": {"agree": 4, "disagree": 0}, "on_each_pair's_order": {"agree": 6, "disagree": 0}, "mean_difference": 0.0375, "mean_absolute_difference_as_percent_of_the_mean_size": 1.5, "mean_absolute_difference_in_changes_between_members_as_percent_of_their_mean_size": 10.4}}}, {"quantity": "the threshold at 0 K of dissociative ionisation, in eV", "methods_and_checks": ["A threshold is the least energy that an electron has to bring for the parts at rest, with no barrier or resonance calculated, and a negative one means that the step gives out energy. Single points in PySCF, in a triple-zeta basis with diffuse functions (quadruple zeta for CCSD(T)), on ωB97X-D3(BJ) structures, with a shared spin–orbit shift and, unless the value is vertical, zero-point energy. A member may never have been made. Each ion has the lowest form that any start reached. Other isomers weren't searched for, and may lie lower. The check that follows covers only the members that are marked as within it. On 16 measured thresholds of dissociative ionisation (of halomethanes, three hydrides and three carbonyls), ωB97M-V is off by a mean of 0.25 eV (2.1%), which passes the limit of 3% that was set beforehand, as do its trends."], "members": [{"member": "e⁻ + SiH → Si⁺ + H + 2 e⁻", "ωB97M-V": 10.99, "PBE0-D3(BJ)": 11.17, "r²SCAN-D4": 11.3, "B2GP-PLYP-D3(BJ)": 10.99, "CCSD(T)": 11.16}, {"member": "e⁻ + SiHMe → SiMe⁺ + H + 2 e⁻", "ωB97M-V": 10.05, "PBE0-D3(BJ)": 10.15, "r²SCAN-D4": 10.25, "B2GP-PLYP-D3(BJ)": 10.08, "CCSD(T)": 10.24}, {"member": "e⁻ + SiHMe2 → SiMe2⁺ + H + 2 e⁻", "ωB97M-V": 10.42, "PBE0-D3(BJ)": 10.45, "r²SCAN-D4": 10.52, "B2GP-PLYP-D3(BJ)": 10.45, "CCSD(T)": 10.63}, {"member": "e⁻ + SiHMe3 → SiMe3⁺ + H + 2 e⁻", "ωB97M-V": 10.1, "PBE0-D3(BJ)": 10.03, "r²SCAN-D4": 10.1, "B2GP-PLYP-D3(BJ)": 10.08, "CCSD(T)": 10.27}], "agreement": {"margin": 0.05, "all methods": {"on_each_member's_sign": {"agree": 4, "disagree": 0}, "on_each_pair's_order": {"agree": 5, "disagree": 0, "too_close_to_tell": 1}}, "PBE0-D3(BJ) against ωB97M-V": {"on_each_member's_sign": {"agree": 4, "disagree": 0}, "on_each_pair's_order": {"agree": 5, "disagree": 0, "too_close_to_tell": 1}, "mean_difference": 0.06, "mean_absolute_difference_as_percent_of_the_mean_size": 0.9, "mean_absolute_difference_in_changes_between_members_as_percent_of_their_mean_size": 26.1}, "r²SCAN-D4 against ωB97M-V": {"on_each_member's_sign": {"agree": 4, "disagree": 0}, "on_each_pair's_order": {"agree": 5, "disagree": 0, "too_close_to_tell": 1}, "mean_difference": 0.152, "mean_absolute_difference_as_percent_of_the_mean_size": 1.5, "mean_absolute_difference_in_changes_between_members_as_percent_of_their_mean_size": 32.8}, "B2GP-PLYP-D3(BJ) against ωB97M-V": {"on_each_member's_sign": {"agree": 4, "disagree": 0}, "on_each_pair's_order": {"agree": 5, "disagree": 0, "too_close_to_tell": 1}, "mean_difference": 0.01, "mean_absolute_difference_as_percent_of_the_mean_size": 0.2, "mean_absolute_difference_in_changes_between_members_as_percent_of_their_mean_size": 5.7}, "CCSD(T) against ωB97M-V": {"on_each_member's_sign": {"agree": 4, "disagree": 0}, "on_each_pair's_order": {"agree": 5, "disagree": 0, "too_close_to_tell": 1}, "mean_difference": 0.185, "mean_absolute_difference_as_percent_of_the_mean_size": 1.8, "mean_absolute_difference_in_changes_between_members_as_percent_of_their_mean_size": 4.5}}}, {"quantity": "the threshold at 0 K of dissociative attachment, with the electron on what remains, in eV", "methods_and_checks": ["A threshold is the least energy that an electron has to bring for the parts at rest, with no barrier or resonance calculated, and a negative one means that the step gives out energy. Single points in PySCF, in a triple-zeta basis with diffuse functions (quadruple zeta for CCSD(T)), on ωB97X-D3(BJ) structures, with a shared spin–orbit shift and, unless the value is vertical, zero-point energy. A member may never have been made. Each ion has the lowest form that any start reached. Other isomers weren't searched for, and may lie lower. Thresholds of attachment aren't checked against measurements."], "members": [{"member": "e⁻ + SiH → Si⁻ + H", "ωB97M-V": 1.82, "PBE0-D3(BJ)": 1.53, "r²SCAN-D4": 1.48, "B2GP-PLYP-D3(BJ)": 1.73, "CCSD(T)": 1.64}, {"member": "e⁻ + SiHMe → SiMe⁻ + H", "ωB97M-V": 2.56, "PBE0-D3(BJ)": 2.16, "r²SCAN-D4": 2.08, "B2GP-PLYP-D3(BJ)": 2.37, "CCSD(T)": 2.39}, {"member": "e⁻ + SiHMe2 → SiMe2⁻ + H", "ωB97M-V": 2.35, "PBE0-D3(BJ)": 2.34, "r²SCAN-D4": 2.38, "B2GP-PLYP-D3(BJ)": 2.4, "CCSD(T)": 2.34}, {"member": "e⁻ + SiHMe3 → SiMe3⁻ + H", "ωB97M-V": 3.13, "PBE0-D3(BJ)": 3.08, "r²SCAN-D4": 3.12, "B2GP-PLYP-D3(BJ)": 3.14, "CCSD(T)": 3.09}], "agreement": {"margin": 0.05, "all methods": {"on_each_member's_sign": {"agree": 4, "disagree": 0}, "on_each_pair's_order": {"agree": 5, "disagree": 1}}, "PBE0-D3(BJ) against ωB97M-V": {"on_each_member's_sign": {"agree": 4, "disagree": 0}, "on_each_pair's_order": {"agree": 5, "disagree": 1}, "mean_difference": -0.188, "mean_absolute_difference_as_percent_of_the_mean_size": 7.6, "mean_absolute_difference_in_changes_between_members_as_percent_of_their_mean_size": 34.1}, "r²SCAN-D4 against ωB97M-V": {"on_each_member's_sign": {"agree": 4, "disagree": 0}, "on_each_pair's_order": {"agree": 5, "disagree": 1}, "mean_difference": -0.2, "mean_absolute_difference_as_percent_of_the_mean_size": 8.7, "mean_absolute_difference_in_changes_between_members_as_percent_of_their_mean_size": 44.9}, "B2GP-PLYP-D3(BJ) against ωB97M-V": {"on_each_member's_sign": {"agree": 4, "disagree": 0}, "on_each_pair's_order": {"agree": 5, "disagree": 0, "too_close_to_tell": 1}, "mean_difference": -0.055, "mean_absolute_difference_as_percent_of_the_mean_size": 3.4, "mean_absolute_difference_in_changes_between_members_as_percent_of_their_mean_size": 19.8}, "CCSD(T) against ωB97M-V": {"on_each_member's_sign": {"agree": 4, "disagree": 0}, "on_each_pair's_order": {"agree": 5, "disagree": 0, "too_close_to_tell": 1}, "mean_difference": -0.1, "mean_absolute_difference_as_percent_of_the_mean_size": 4.1, "mean_absolute_difference_in_changes_between_members_as_percent_of_their_mean_size": 15.5}}}]}